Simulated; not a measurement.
{"film": "amorphous In–Ga–Zn oxide (In:Ga:Zn = 1:4:1)", "defect": "an oxygen vacancy", "series": "Oxygen vacancies in amorphous In–Ga–Zn oxide (In:Ga:Zn = 1:4:1), from site to site", "method": "Plane-wave PAW DFT in our DFT code, at the one k-point (¼, ¼, ¼) and at the film's own fixed lattice. r²SCAN found the structures, with the middle of a smooth cutoff at 330 eV in the searches and then at 540 eV. HSE06, DD-PBE0 and HISS are single points at those structures, at 510 eV. DD-PBE0 has 1/ε∞ = 0.294 of exact exchange, by the film's calculated ε∞, and HISS is a double range-separated hybrid. An even number of electrons was relaxed without spin, and then tested for a lower magnetic state in r²SCAN, but in the hybrids only at saddles with a narrow gap. \"HSE06, relaxed\" is no single point, but has each structure converged again in HSE06. At each charge DFT relaxed starting structures about the site, and for a full shell that stayed there a learned potential proposed more. The lowest form at the site was taken, which needn't be the lowest in the cell. Where hops were searched, it then settled, step by step, into any lower minimum that it reaches with its electrons kept, either over less than 0.2 eV or, if that minimum is no hop away, by a way no higher than its lowest hop. Values are for the settled form unless they say otherwise. A vacancy lies at that O site of the perfect film which is left over when all O are matched to those by the least movement, so it can move while trapped electrons stay on some of the same metals. An ionised one often settles at another site, and its main level then includes that move. Annealing, which wasn't done, would let an ionised one find lower sites and the glass close up further about it, and so raise its levels. A formation energy has the Fermi level at the conduction edge, counts O from ½O₂ and H from ½H₂ at rest, and has Kumagai and Oba's correction for a charge's images. A level (q/q′) is the Fermi level at which those charges tie. Levels are counted from the same method's conduction edge in the perfect cell, with its atoms at rest, so a negative one is in the gap and a positive one in the band. That edge is at Γ, from a 2×2×2 mesh. Electrons that spread over more than a quarter of the atoms are the band's, and give no value. Atoms' shares and charges, lengths and harmonic wavenumbers are r²SCAN's. A free energy adds the ideal gas and three modes for each atom that comes or goes, and no other change in the film's vibrations or edges. To see whether the glass itself had relaxed, each full shell's form was undone, with any missing O put back in the best of up to 25 holes. A form one hop away wasn't, and may include such a gain. It's the end of one of the lowest few hops, and others may end lower. In, Ga and Zn count as bonded to O within 2.65, 2.35 and 2.5 Å, and to H within 2.45, 2.2 and 2.25. A bond to O is broken or made if it passes that by 0.15 Å on both sides. Coordinates are in Å from the O, the vacant site, the H or the middle of two H.", "film's_making": "The film is modelled by 8 cubic, periodic and stoichiometric cells of 174 atoms, with no surface and no hydrogen of their own. A learned potential cooled each from a melt, at 10 K/ps from 1,900 to 700 K, at no pressure. r²SCAN relaxed the cells to zero pressure, though a cube keeps a shear stress of about 1 GPa, and aged them: it put a vacancy (neutral, and +2) or a proton at each O, or a hydride beside each metal atom, relaxed, undid that and relaxed again, and kept any form that was over 0.04 eV lower with no O–O or metal–metal bond. A wider search can still find lower ones. A sputtered or ALD film isn't made so, and its structure may differ.", "known_errors": "At 34 sites r²SCAN's search was repeated with twice the effort and another seed. Of their 60 forms, 49 kept their energy within 0.05 eV. Seven came out lower, by up to 0.4 eV (about 30% of r²SCAN's gap), and four higher, by up to 0.75. Forms in five compositions were relaxed again in cells eight times as large, in r²SCAN at the lower cutoff and with no new search. Some bare vacancies then gave their electrons to the band, and fell by 0.4 to 1.5 eV (30% of r²SCAN's gap or more), so the small cell can hold forms that a film wouldn't. They were all three neutral ones whose filled level lay within 0.3 eV of the conduction edge, three of 13 from there to 0.7, and seven of nine at +1 within 0.6, but none of 13 deeper forms. With electrons kept at the defect, 39 levels moved by 0.05 eV (root mean square; 4% of that gap), and 81 formation energies by 0.06, but 20 others, in which more than five atoms move over 0.5 Å, by 0.18 (15%). At the same structures, 16 r²SCAN levels differed in VASP by 0.04 eV, and 40 formation energies by 0.07 (root mean squares; 3 and 5% of the gap). From each method's conduction edge, 29 levels lay on average 0.57 eV higher in r²SCAN than in the RPA with G₀W₀'s edge, and 0.40 higher in HSE06 (19 and 14% of G₀W₀'s gap). DD-PBE0's and HISS's differed from the RPA's by 2 and 5% of it (root mean squares), though their gaps are 17% wider. Where the ionised vacancy barely stays at its site, how far it settles depends on the search. ", "lab_check": "We found no measured thermodynamic level or formation energy of this defect in an amorphous film, so those and their trends with composition are unchecked. In crystalline ZnO, each method makes the vacancy deep, with no stable +1 charge, as is observed. Its filled level's depth there was 32% (1.0 eV) less than its absorption peak's energy in HSE06, which misses our bar of 0.8 eV, and 9 to 11% less in DD-PBE0 and HISS. With no bar set, 53 neutral vacancies' filled levels in amorphous InGaZnO₄ were compared with the mean optical depths of states in two sorts of transistor, which were put down to vacancies only by comparison with DFT. On average HSE06's were 17 and 31% too shallow, DD-PBE0's 36 and 13% too deep, and HISS's within 15%. HSE06's gap of amorphous InGaZnO₄ is 21% under measured ones, and DD-PBE0's and HISS's are 8 to 9% over.", "cell": {"atoms": "In12 Ga48 Zn12 O102", "side_Å": 12.82, "film's_density_g/cm³": 5.53}, "site": "cell 2, site 75 (InGa2), an O that was chosen at random, apart from its cell's others", "that_O_in_the_perfect_film": {"its_metals_(and_how_many_O_each_has)": "Ga at 1.83 Å (4 O), Ga at 1.84 Å (4 O), In at 2.15 Å (6 O)", "Bader_charge_e": -1.32, "electron's_potential_energy_over_the_mean_at_O_eV": 0.06, "atoms_within_3.5_Å_xyz": "O 0.00 0.00 0.00; Ga -1.51 -0.86 0.56; Ga 1.65 -0.77 -0.28; In 0.01 1.36 -1.66; O 1.90 0.24 -1.85; O -2.60 -0.64 -0.95; O 1.24 -2.54 -0.57; O -2.48 0.38 1.48; O 1.20 2.65 -0.55; O -1.09 -2.41 1.36; O 2.94 0.32 0.49; In -3.15 1.39 -0.22; Ga 2.86 1.83 -0.77; O -1.92 2.44 -1.59"}, "cell's_gap_eV": {"r²SCAN": 1.83, "HSE06": 2.99, "DD-PBE0": 4.13, "HISS": 3.94, "HSE06, relaxed": 3.02}, "calculated_static_permittivity_in_the_correction": 11.9, "charges": [{"charge": "+2", "starting_structures": "25, of which 2 went to another place or bonding", "film's_change": {"furthest_move": "O by 1.04 Å", "move_over_0.5_Å": "1 O and 2 Ga", "bonds_broken": "1 Ga–O", "bonds_made": "4 Ga–O"}, "atoms_within_3.5_Å_xyz": "In 0.14 1.25 -1.76; O 1.96 0.05 -1.56; O 1.07 2.40 -0.37; O -2.17 0.53 1.44; Ga -2.20 -1.23 0.98; Ga 2.54 -1.10 -0.14; O -0.79 -2.26 1.41; O -2.57 -0.74 -0.79; O 1.41 -2.52 -0.52; O 3.05 0.47 0.72; In -3.03 1.40 -0.27; O -1.22 0.41 -3.17; Ga 2.85 1.83 -0.66; O -1.83 2.44 -1.64", "formation_energy_eV": {"r²SCAN": 4.47, "HSE06": 4.84, "DD-PBE0": 5.89, "HISS": 6.09, "HSE06, relaxed": 4.89}, "of_which_the_images'_correction_in_r²SCAN_eV": 0.42, "a_lower_form_one_hop_away": {"hop": "the vacancy moves", "barrier_in_r²SCAN_eV": 0.64, "formation_energy_eV": {"r²SCAN": 4.21, "HSE06": 4.52, "DD-PBE0": 5.55, "HISS": 5.65, "HSE06, relaxed": 4.58}}}, {"charge": "+1", "starting_structures": "5, of which 1 gave electrons to the conduction band", "trapped_electrons": {"of_the_highest_filled_level": "Ga with 3 O has 34% (and gains 0.46 e), In with 5 O has 9% (and gains 0.15 e)", "closest_of_those_metals": "Ga–In at 3.03 Å, against 3.02 in the perfect film"}, "film's_change": {"furthest_move": "O by 1.07 Å", "move_over_0.5_Å": "1 O and 1 Ga", "bonds_broken": "1 Ga–O", "bonds_made": "1 Ga–O"}, "trapped_electrons'_Kohn–Sham_level_eV": {"r²SCAN": -0.68, "HSE06": -1.17, "DD-PBE0": -2.15, "HISS": -1.69, "HSE06, relaxed": -1.28}, "formation_energy_eV": {"r²SCAN": 4.78, "HSE06": 4.9, "DD-PBE0": 5.47, "HISS": 5.68, "HSE06, relaxed": 4.94}, "of_which_the_images'_correction_in_r²SCAN_eV": 0.11}, {"charge": "0", "starting_structures": "28, of which 2 gave electrons to the conduction band", "trapped_electrons": {"of_the_highest_filled_level": "Ga with 3 O has 20% (and gains 0.59 e), Ga with 3 O has 20% (and gains 0.64 e)", "closest_of_those_metals": "Ga–Ga at 2.46 Å, against 3.27 in the perfect film"}, "film's_change": {"furthest_move": "O by 0.74 Å", "move_over_0.5_Å": "1 O and 1 Ga"}, "atoms_within_3.5_Å_xyz": "Ga -0.96 -0.66 0.68; Ga 1.38 -0.74 -0.11; O -1.94 -0.32 -1.00; In -0.10 1.35 -1.78; O 1.60 0.08 -1.81; O 1.03 2.42 -0.40; O -2.20 0.45 1.48; O 1.20 -2.58 -0.55; O -1.11 -2.37 1.33; O 2.92 0.27 0.41; In -3.05 1.38 -0.20; Ga 2.78 1.84 -0.69", "trapped_electrons'_Kohn–Sham_level_eV": {"r²SCAN": -1.53, "HSE06": -2.26, "DD-PBE0": -3.29, "HISS": -2.92, "HSE06, relaxed": -2.3}, "formation_energy_eV": {"r²SCAN": 3.75, "HSE06": 3.61, "DD-PBE0": 3.71, "HISS": 4.05, "HSE06, relaxed": 3.6}, "a_lower_form_one_hop_away": {"hop": "the vacancy moves", "barrier_in_r²SCAN_eV": 2.0, "formation_energy_eV": {"r²SCAN": 3.4, "HSE06": 3.15, "DD-PBE0": 3.23, "HISS": 3.55, "HSE06, relaxed": 3.14}}}], "level_(+2/0)_from_the_conduction_edge_eV": {"r²SCAN": -0.36, "HSE06": -0.61, "DD-PBE0": -1.09, "HISS": -1.02, "HSE06, relaxed": -0.64}, "that_level_with_the_lower_forms_one_hop_away_eV": {"r²SCAN": -0.41, "HSE06": -0.68, "DD-PBE0": -1.16, "HISS": -1.05, "HSE06, relaxed": -0.72}, "stable_charge_at_the_conduction_edge,_before_any_hop": {"r²SCAN": "0", "HSE06": "0", "DD-PBE0": "0", "HISS": "0", "HSE06, relaxed": "0"}, "those_methods_agree_on_it": true, "levels_with_every_charge_at_the_chosen_site_eV": {"(+2/+1)": {"r²SCAN": 0.31, "HSE06": 0.07, "DD-PBE0": -0.43, "HISS": -0.42, "HSE06, relaxed": 0.05}, "(+1/0)": {"r²SCAN": -1.04, "HSE06": -1.29, "DD-PBE0": -1.76, "HISS": -1.63, "HSE06, relaxed": -1.34}}, "correlation_energy_U_there,_the_second_electron's_level_less_the_first's_eV": {"r²SCAN": -1.35, "HSE06": -1.36, "DD-PBE0": -1.33, "HISS": -1.21, "HSE06, relaxed": -1.38}, "note_on_the_runs": "A run of rough relaxations has up to four, with the time of all and the steps of the longest.", "run_times": ["rough r²SCAN relaxations of a search, in our DFT code, 18 runs (173 to 174 atoms): 44 to 504 s each on 8 vCPUs (AMD EPYC).", "relaxations with a learned potential, and not DFT, 2 runs (173 atoms): 7 s each on one shared H100.", "r²SCAN relaxation and single point, in our DFT code, 4 runs (173 to 174 atoms): 143 to 306 s each on 8 vCPUs (AMD EPYC, Intel Xeon).", "single points in HSE06, DD-PBE0, HISS, with the search for lower states, in our DFT code, 4 runs (173 to 174 atoms): 40 to 96 s each on one H100.", "HSE06 relaxation and single point, in our DFT code, 4 runs (173 to 174 atoms): 23 to 48 s each on one H100.", "rough r²SCAN relaxations of a search, in our DFT code, 5 runs (173 atoms): 185 to 327 s each on 4 vCPUs (AMD EPYC).", "the molecule O₂ in each method, in our DFT code (2 atoms): 68 s on one H200.", "r²SCAN force constants by finite differences, in our DFT code (174 atoms): 188 s on 8 vCPUs (AMD EPYC).", "single points in r²SCAN, HSE06, DD-PBE0, HISS, with the search for lower states, in our DFT code (174 atoms): 160 s on one H100.", "single points in HSE06, with the search for lower states, in our DFT code (174 atoms): 41 s on one H100."]}